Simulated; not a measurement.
{"reaction": "AlH2(NiPr2) → AlH2 + NiPr2", "what": "Loss of NiPr2 from (diisopropylamido)dihydridoaluminium as a radical, in the gas", "ligands": {"NiPr2": "diisopropylamido"}, "about": "Each species is calculated as one uncharged molecule in vacuum, in its lowest form found, whatever its form in a real solid, liquid or vapour. Molecules are chosen to fill series, and some have never been made.", "series": ["Loss of NiPr2 from MH2(NiPr2) as a radical, in the gas", "Loss of X from AlH2X as a radical, in the gas", "Loss of NiPr2 from Al(NiPr2)Z2 as a radical, in the gas"], "method": {"program": "The DFT code, in Gaussian basis sets, with all electrons and scalar relativity (X2C).", "structures": "Shapes, conformers and spins were searched with the learned potential OrbMol-v2. The lowest few of each spin were then relaxed in PBE0-D3(BJ), which also gave the harmonic vibrations. That used x2c-TZVPPall on C and H, and the energies' basis on other atoms.", "energies": "Single points on those structures, each with a search for lower electronic states, in x2c-TZVPPall (quadruple zeta from K on) with added diffuse functions, and with no counterpoise correction. Open shells are unrestricted, and so is a singlet where that lowers it. Each species has the spin that is lowest in ωB97M-V, which is the main method. ωB97M(2) is a double hybrid.", "CCSD(T)": "On restricted Hartree–Fock orbitals, in x2c-TZVPPall, plus MP2's change on going to x2c-QZVPPall with added diffuse functions. Hf to Hg instead have cc-pwCVTZ-PP and cc-pwCVQZ-PP, with core potentials. The valence is correlated, with any shells just under it, and the rest is frozen. It isn't extrapolated to a complete basis.", "thermal_terms": "An ideal gas at 1 bar, of rigid rotors with PBE0-D3(BJ)'s unscaled harmonic vibrations. The entropy of modes under about 100 cm⁻¹ is damped by Grimme's formula. Only one conformer counts, so entropies and free energies of floppy molecules are rough. All the methods share these terms, and the spin–orbit shift.", "charges_and_bond_orders": "Intrinsic charges and spin populations come from the DFT code's own form of intrinsic atomic orbitals, and bond orders are Wiberg–Mayer indices in similar orbitals.", "spin_orbit_coupling": "Only degenerate radicals' first-order lowering is counted, from their PBE0 orbitals, or for a free atom from the DFT code's built-in PBE atom."}, "check_against_measurements": "This reaction counts as unchecked, as the check had too few cases like it. On 36 measured main-group bond enthalpies (nearly all to H, halogens or alkyls, and none of them to Ga or In), ωB97M-V is off by a mean of 10 kJ/mol (3.1%), and passes the marks that were set beforehand.", "check_of_the_search": "Of 139 random reactions that were searched again, with 2.5 times the effort and other random starts, 0 of 263 species and 2 of 32 saddles came out over 4 kJ/mol lower. The largest fall in a barrier was 41 kJ/mol (13%). The reaction enthalpies moved by a mean of 0.1 kJ/mol (0.04%). That leaves out 1 whose repeat hadn't ended.", "products_less_reactants": {"enthalpy_at_298_K_kJ_per_mol": {"ωB97M-V": 397.1, "PBE0-D3(BJ)": 369.2, "r²SCAN-D4": 360.4, "ωB97M(2)": 396.1, "CCSD(T)": 393.0}, "agreement": "The 5 values agree on its sign. They span 37 kJ/mol, or 9% of ωB97M-V's.", "its_parts_kJ_per_mol": {"ωB97M-V electronic energy": 411.5, "spin–orbit shift": 0.0, "PBE0-D3(BJ) zero-point energy": -19.1, "heating to 298 K": 4.7}, "PBE0-D3(BJ)_entropy_at_298_K_J_per_mol_K": 180, "ωB97M-V_Gibbs_energy_at_1_bar_kJ_per_mol": {"298 K": 343, "500 K": 307, "700 K": 272}, "D3(BJ)_dispersion's_part_of_PBE0's_value_kJ_per_mol": 14.2}, "the_broken_bond_in_PBE0-D3(BJ)": {"ligand": "NiPr2", "distances_Å": {"Al–N": 1.776}, "bond_order": 1.0, "relaxed_force_constant_N_per_m": 378, "ligand's_intrinsic_charge_e": -0.32, "ligand's_Bader_charge_e": -0.78, "electronic_energy_to_part_the_unrelaxed_fragments_kJ_per_mol": 400, "their_relaxation_afterwards_kJ_per_mol": {"the rest": -1, "the ligand": -17}}, "ceilings_on_the_rate": {"method": "A rough ceiling, as no path was searched: the equilibrium constant, times the rate at which the two products would rejoin if every collision of hard spheres 5 Å across did so, and at most kT/h. A barrier to rejoining, a change of spin or the need to line up makes the real rate lower, perhaps by powers of ten. It's the forward rate alone, in the high-pressure limit, so a small molecule at a reactor's pressure can be far slower, and a surface far faster. The rates aren't checked against measurements, and an error of 10 kJ/mol changes one 8-fold at 300 °C. The methods share their entropies, whose error can be tenfold too, and isn't in the spread.", "200 °C": {"log10_of_the_rate_per_s": {"ωB97M-V": -24.5, "PBE0-D3(BJ)": -21.5, "r²SCAN-D4": -20.5, "ωB97M(2)": -24.4, "CCSD(T)": -24.1}, "spread_across_methods_in_powers_of_ten": 4.1, "in_ωB97M-V": {"set_by": "the products' parting", "ΔH_kJ_per_mol": 396, "log10_of_the_prefactor_of_exp(−ΔH/RT)_per_s": 19.2}}, "300 °C": {"log10_of_the_rate_per_s": {"ωB97M-V": -16.9, "PBE0-D3(BJ)": -14.4, "r²SCAN-D4": -13.6, "ωB97M(2)": -16.9, "CCSD(T)": -16.6}, "spread_across_methods_in_powers_of_ten": 3.3, "in_ωB97M-V": {"set_by": "the products' parting", "ΔH_kJ_per_mol": 396, "log10_of_the_prefactor_of_exp(−ΔH/RT)_per_s": 19.1}}, "400 °C": {"log10_of_the_rate_per_s": {"ωB97M-V": -11.6, "PBE0-D3(BJ)": -9.5, "r²SCAN-D4": -8.8, "ωB97M(2)": -11.5, "CCSD(T)": -11.3}, "spread_across_methods_in_powers_of_ten": 2.9, "in_ωB97M-V": {"set_by": "the products' parting", "ΔH_kJ_per_mol": 395, "log10_of_the_prefactor_of_exp(−ΔH/RT)_per_s": 19.0}}}, "species": [{"species": "AlH2(NiPr2)", "name": "(diisopropylamido)dihydridoaluminium", "formula": "C6H16AlN", "spin": "singlet", "starts_relaxed": {"by the learned potential": 32, "by DFT, until clearly higher": 3}, "in_PBE0-D3(BJ)": {"bonds_to_the_centre": [{"ligand": "H", "count": 2, "distances_Å": {"Al–H": 1.583}, "bond_order": 0.92, "relaxed_force_constant_N_per_m": 211, "ligand's_intrinsic_charge_e": -0.23}, {"ligand": "NiPr2", "count": 1, "distances_Å": {"Al–N": 1.776}, "bond_order": 1.0, "relaxed_force_constant_N_per_m": 378, "ligand's_intrinsic_charge_e": -0.32}], "angles_degrees": {"H–Al–H": [124], "H–Al–N": [116, 120]}, "centre's_charge_e": {"intrinsic": 0.77, "Bader": 2.27}, "dipole_moment_D": 1.3, "highest_filled_level_eV": -6.35, "orbital_gap_eV": 5.55, "zero_point_energy_kJ_per_mol": 548.2, "entropy_at_298_K_J_per_mol_K": 423, "strongest_harmonic_infrared_bands_[cm⁻¹,km/mol]": [[588, 168], [775, 252], [1217, 128], [1924, 341], [3119, 119]], "atoms_Å": "Al 0.000 0.000 0.000; H 1.248 0.586 -0.779; H -0.491 0.543 1.403; C -0.757 -0.994 -3.132; C -0.643 -1.979 -1.976; C 0.724 -2.653 -1.968; N -0.936 -1.341 -0.693; C -2.084 -1.871 0.040; C -3.399 -1.673 -0.706; C -1.897 -3.328 0.451; H -1.747 -0.536 -3.152; H -0.583 -1.488 -4.091; H -0.016 -0.197 -3.028; H -1.391 -2.761 -2.140; H 0.791 -3.379 -1.157; H 0.916 -3.168 -2.912; H 1.513 -1.910 -1.827; H -2.149 -1.284 0.963; H -3.552 -0.619 -0.942; H -3.420 -2.236 -1.643; H -4.240 -2.016 -0.100; H -2.740 -3.667 1.055; H -0.984 -3.447 1.036; H -1.830 -3.986 -0.418"}}, {"species": "AlH2", "name": "aluminium dihydride", "formula": "H2Al", "spin": "doublet", "⟨S²⟩_in_ωB97M-V": 0.751, "starts_relaxed": {"by the learned potential": 8, "by DFT, until clearly higher": 3}, "in_PBE0-D3(BJ)": {"bonds_to_the_centre": [{"ligand": "H", "count": 2, "distances_Å": {"Al–H": 1.601}, "bond_order": 0.94, "relaxed_force_constant_N_per_m": 193, "ligand's_intrinsic_charge_e": -0.22}], "angles_degrees": {"H–Al–H": [118]}, "centre's_charge_e": {"intrinsic": 0.43, "Bader": 1.45}, "centre's_intrinsic_spin_population": 0.88, "dipole_moment_D": 0.42, "highest_filled_level_eV": -5.61, "orbital_gap_eV": 3.4, "zero_point_energy_kJ_per_mol": 26.5, "entropy_at_298_K_J_per_mol_K": 214, "strongest_harmonic_infrared_bands_[cm⁻¹,km/mol]": [[760, 200], [1815, 93], [1857, 324]], "atoms_Å": "Al 0.000 0.000 0.000; H -0.313 0.909 1.281; H 1.532 -0.259 -0.386"}}, {"species": "NiPr2", "name": "diisopropylaminyl radical", "formula": "C6H14N", "smiles": "CC(C)[N]C(C)C", "spin": "doublet", "⟨S²⟩_in_ωB97M-V": 0.754}], "run_times": ["search over shapes, conformers and spins, with the learned potential OrbMol-v2, 3 runs (3 to 24 atoms): 13 to 162 s each on 4 vCPUs (AMD EPYC, Intel Xeon).", "PBE0-D3(BJ) relaxations and vibrations, in the DFT code, 2 runs (21 to 24 atoms): 71 to 232 s each on 8 vCPUs (AMD EPYC).", "single points in four functionals, with PBE0's charges and bond orders, in the DFT code, 2 runs (21 to 24 atoms): 65 to 148 s each on 8 vCPUs (AMD EPYC).", "PBE0-D3(BJ) relaxations and vibrations, in the DFT code (3 atoms): 16 s on 4 vCPUs (AMD EPYC).", "single points in four functionals, with PBE0's charges and bond orders, in the DFT code (3 atoms): 10 s on 4 vCPUs (AMD EPYC).", "CCSD(T) in a triple-zeta basis, and MP2 in a quadruple-zeta one, in the DFT code, 2 runs (21 to 24 atoms): 406 to 586 s each on 32 vCPUs (AMD EPYC, Intel Xeon).", "CCSD(T) in a triple-zeta basis, and MP2 in a quadruple-zeta one, in the DFT code (3 atoms): 10 s on 4 vCPUs (AMD EPYC).", "CCSD(T) in a triple-zeta basis, and MP2 in a quadruple-zeta one, in the DFT code, in which at least one calculation stopped for want of memory (21 atoms): 104 s on 16 vCPUs (AMD EPYC).", "PBE0-D3(BJ) single points of the two unrelaxed fragments, in the DFT code (21 atoms): 10 s on 8 vCPUs (AMD EPYC)."]}